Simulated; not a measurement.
{"formula": "SrMgZn2", "space_group": "Pnma", "property": "Bader charges", "method": {"name": "r²SCAN, with Bader's analysis of the density", "program": "our DFT code", "known_error": "In our tests on over 100 crystals, our DFT code's and VASP's mean charges of an element differed by 0.01 e in the median, and by about 0.3 e at most, in perchlorates, where our DFT code's match a calculation with all the electrons."}, "notes": ["Sites are numbered by element in the order of the structure's list, and are given only where an element's atoms differ by 0.05 e or more.", "A Bader charge is not an oxidation state: in a salt it's usually smaller, and in an alloy it also counts how the atoms share the space.", "Our own script averages the atoms' charges, and gives any maximum of the density on a bond between two like atoms of a non-metal or metalloid to those atoms.", "Electrons between the atoms, as in an electride, count as an atom's unless the density has a maximum there."], "structure": {"cell": {"a": 8.244, "b": 4.321, "c": 11.124}, "sites": [["Sr", "4c", 0.1422, 0.25, 0.1368], ["Mg", "4c", 0.4943, 0.25, 0.8956], ["Zn", "4c", 0.1668, 0.25, 0.8256], ["Zn", "4c", 0.2352, 0.25, 0.4239]], "relaxed_in": "r²SCAN", "starting_structure": "a calculated one from the Alexandria database"}, "values": {"mean_charges_e": {"Sr": 1.34, "Mg": 1.23, "Zn": -1.29}, "charges_of_unlike_sites_e": {"Zn1": -1.16, "Zn2": -1.41}, "mean_basin_volumes_Å3": {"Sr": 21.4, "Mg": 11.0, "Zn": 33.3}}, "ground_state": {"method": "r²SCAN", "program": "our DFT code", "energy_above_hull_meV_per_atom": 13, "magnetic_order": "none"}, "run_times": {"this_property": ["Our DFT code, r²SCAN single point with Bader charges (16 atoms, 240 k-points): 20 s on 16 vCPUs (AMD EPYC)."]}}